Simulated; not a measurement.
{"step": "Al(CH2CHCH2)* → Al* + CH2CHCH2*", "face": "Ni₂Al₃(10-11)", "about": "Part of a network of reactions for the thermal atomic layer deposition of Ni2Al3 on itself. The slab was cut from the crystal at rev-vdW-DF2's lattice (a = 4.023, c = 4.895 Å), and is 8.5 Å thick, with its lowest 56% of atoms held and Al outermost. In rev-vdW-DF2 it had the lowest surface energy of 27 endings of 9 low-index faces that aren't polar, each in its smallest cell, at chemical potentials midway between those of the film's equilibria with its two neighbouring solids. In rev-vdW-DF2's tests of this slab with Cl, CO and an adatom, a finer k-mesh than the energies' moved an energy of adsorption by up to 0.01 eV (0.9%), a wider cell (where the site was the same) by 0.01 eV (0.9%), and more held layers by 0.04 eV (2.9%), where the percentages are of those energies' mean size.", "method": "Plane-wave PAW DFT in our DFT code. rev-vdW-DF2 made the structures and vibrations, from starts that learned potentials proposed, and r²SCAN+rVV10, optB88-vdW and RPBE are single points on those structures. optB88-vdW is close kin to rev-vdW-DF2, so their agreement shows little, and RPBE has no dispersion, so it binds large fragments too weakly. A star marks what is adsorbed. Each fragment is alone in its cell on a clean face, where a film that grows is crowded and rough. Energies are electronic, with no zero-point energy unless they say so. The slab is Al60Ni30, with its lowest 50 atoms held, in a cell of 1.21 nm² by 25 Å, with a dipole correction. Its k-mesh is 2×2 shifted for structures and 3×3 for energies, which are extrapolated from a Gaussian smearing of 0.2 eV. Each energy had a search for lower electronic states. rev-vdW-DF2's also tested for a magnet, and the other methods have spin only where it found one. Wavenumbers are with the slab held still, so by the reduced mass the stretch of a bond to one of its atoms is too low, by up to about half where that atom is much the lighter. Reactants and products are each at their lowest found, and apart, from runs that aren't among those timed here. Atoms count as bonded within 1.22 times the sum of their covalent radii plus 0.1 Å, and hollows of different stacking aren't told apart.", "search": "The learned potential PET-MAD began 32 scans, and refined the lowest, which it also tried at 24 other places. Another learned potential climbed from 32 copies of the lowest tops. DFT tried 4 of the lowest paths, and a lower one may exist. Moves between sites and conformers are taken to be faster than the step. One calculator jumped between all these structures, which is the likely cause of any warning on its trajectory's energy.", "known_errors": ["Against 15 barriers of small molecules on Ru, Rh, Ir and NiAl, derived from measurements (three are those of functionals that match molecular beams, one of them RPBE), the mean absolute error was 0.41 eV (46% of the mean size) in rev-vdW-DF2, 0.50 (55%) in r²SCAN+rVV10, 0.35 (39%) in optB88-vdW and 0.16 (18%) in RPBE. On average rev-vdW-DF2 put the 7 from the gas 0.56 eV (77%) too low, the 5 splittings on the surface 0.29 eV (31%) too low and the 3 recombinations 0.28 eV (22%) too high. In rev-vdW-DF2, 29 differences between them of over 0.2 eV (0.87 on average) were 58% off, and 86% had the right sign. So rev-vdW-DF2 missed our pass mark (0.2 eV and 25%, with differences under 50% off and 85% right in sign). RPBE met it. Trends between faces are barely tested. No measured case had a halogen, a precursor or a large ligand, or was on Mo or a silicide.", "In all 26 whole reactions that were checked against tabulated enthalpies (of metal halides, carbonyls and RuO₄), all four methods put the way from the gaseous precursor to the film too far uphill, by a mean 1.6 to 1.9 eV a molecule (47% to 57% of the mean size). Their spread doesn't show this error, and how it's shared among the steps is unknown.", "A random 162 steps were searched again on PET-MAD alone, about three times as hard and from another seed. In rev-vdW-DF2 its top was over 0.1 eV lower (about 14% of a typical barrier) in 24, and that much higher in 11. Only 10 of the lower ones were converged saddles that lead to the products, and those were at most 0.5 eV lower.", "As a test of the program alone, VASP made r²SCAN+rVV10 single points on the same structures for 1099 steps of smaller fragments without spin. Its barriers differed from our DFT code's by a mean 0.004 eV (0.6% of their mean size), and by at most 0.03."], "outcome": "The top is a saddle that was converged on DFT's forces, with a negative curvature along its mode. DFT relaxations from its two sides gave the structures before and after it. Those could stop at 0.05 eV/Å, so either may be a shelf and no true minimum. The Al–C distance is already 2.55 Å in the minimum before this saddle, which is past what counts as a bond. DFT also followed that first stretch, and its top lies 0.10 eV lower in rev-vdW-DF2, though that is no converged saddle.", "top_above_the_reactants_eV": {"r²SCAN+rVV10": 0.82, "optB88-vdW": 0.59, "RPBE": 0.74}, "reaction_energy_eV": {"rev-vdW-DF2": -0.68, "r²SCAN+rVV10": -0.66, "optB88-vdW": -0.7, "RPBE": -0.65, "range": "0.05 eV, 7% of their mean size (0.04 eV without RPBE)", "signs": "agree"}, "rates": {"about": "By transition-state theory, at kT/h over the highest in free energy of the top and the two sides, with no tunnelling, diffusion or count of equivalent paths. Where two fragments meet, a constant is per site, and is to be multiplied by both coverages. The adsorbate's atoms vibrate harmonically on a rigid slab, with imaginary modes and those under 50 cm⁻¹ raised to that, which understates the entropy of what is loosely bound.", "°C": [200, 300, 400], "forward": {"rev-vdW-DF2_zero_point_change_to_the_top_eV": -0.01, "rev-vdW-DF2_prefactor_over_the_top_at_300_°C_per_s": "2.4e+12", "log10_rate_constant_per_s": {"rev-vdW-DF2": [6.0, 7.1, 7.9], "r²SCAN+rVV10": [3.8, 5.3, 6.4], "optB88-vdW": [6.2, 7.3, 8.0], "RPBE": [4.6, 6.0, 6.9], "range": [2.4, 2.0, 1.6], "range_without_RPBE": [2.4, 2.0, 1.6]}}, "backward": {"rev-vdW-DF2_zero_point_change_to_the_top_eV": -0.02, "rev-vdW-DF2_prefactor_over_the_top_at_300_°C_per_s": "5.5e+12", "log10_rate_constant_per_s": {"rev-vdW-DF2": [-0.8, 1.6, 3.3], "r²SCAN+rVV10": [-2.9, -0.1, 1.8], "optB88-vdW": [-0.9, 1.5, 3.2], "RPBE": [-1.9, 0.7, 2.5], "range": [2.1, 1.7, 1.5], "range_without_RPBE": [2.1, 1.7, 1.5]}}}, "in_rev-vdW-DF2": {"apart": {"Al(CH2CHCH2)*": "Al to 4 Al; C to 1 Al (×2)", "Al*": "Al to 4 Al", "CH2CHCH2*": "C to 1 Al (×3)"}, "along_the_path": {"before": {"eV_against_the_top_on_the_structures_mesh": -0.1, "parting_Al1–C5_Å": 2.55, "bonded": "Al to 4 Al; C to 1 Al (×3)"}, "top": {"eV_against_the_top_on_the_structures_mesh": 0.0, "parting_Al1–C5_Å": 3.66, "bonded": "Al to 2 Al; C to 1 Al (×3)"}, "after": {"eV_against_the_top_on_the_structures_mesh": -0.54, "parting_Al1–C5_Å": 5.2, "bonded": "Al to 4 Al; C to 1 Al (×3)"}}, "at_the_top": {"bonds_to_the_slab_Å": {"Al1–Al(s)": [2.56, 2.57], "C2–Al(s)": [2.06], "C5–Al(s)": [2.07], "C7–Al(s)": [2.04]}, "own_bonds_Å": {"C2–H3": 1.1, "C2–H4": 1.11, "C2–C5": 1.53, "C5–H6": 1.1, "C5–C7": 1.54, "C7–H8": 1.1, "C7–H9": 1.11}, "bader_charge_e": -1.91, "bader_charges_e": {"Al1": -0.03, "H3": -0.02, "H4": -0.02, "C5": -0.55, "H6": -0.02, "C7": -0.63, "H8": -0.01, "H9": -0.02}, "work_function_eV": {"clean": 3.87, "with_it": 4.17}, "largest_move_of_a_slab_atom_Å": 0.47, "wavenumbers_cm-1": "40i 120 150 182 197 225 376 392 448 505 574 602 775 913 959 1001 1051 1062 1133 1210 1361 1376 2870 2884 2887 2956 2961", "structure_Å": "Al1 0.00 0.00 1.79; C2 2.62 -4.07 2.16; H3 1.70 -4.43 2.63; H4 3.47 -4.46 2.75; C5 2.63 -2.53 2.11; H6 1.97 -2.12 2.90; C7 4.02 -1.88 2.18; H8 3.95 -0.89 2.68; H9 4.73 -2.48 2.77; Al(s) -1.80 -0.32 0.00; Al(s) 1.58 0.95 0.00; Al(s) 2.68 -4.78 0.23; Al(s) 1.91 -2.02 0.23; Al(s) 4.69 -1.52 0.29"}}, "run_times": ["a search for a fragment's poses with the learned potential PET-MAD (99 atoms): 839 s on 16 vCPUs (AMD EPYC).", "a search for a step's saddles with the learned potential PET-MAD (99 atoms): 1,138 s on 16 vCPUs (Intel Xeon).", "rev-vdW-DF2 search for a saddle and its ends in our DFT code, with the learned potential PET-MAD choosing the steps, 3 runs (99 atoms): 156 to 1,318 s each on 16 vCPUs (AMD EPYC, Intel Xeon).", "rev-vdW-DF2 relaxation of a slab in our DFT code (90 atoms): 31 s on 16 vCPUs (AMD EPYC).", "rev-vdW-DF2 single point on a slab in our DFT code, with a search for lower electronic states, 3 runs (90 to 99 atoms): 43 to 650 s each on 16 vCPUs (AMD EPYC, Intel Xeon).", "r²SCAN+rVV10 single point on a slab in our DFT code, with a search for lower electronic states, 2 runs (90 to 99 atoms): 135 to 500 s each on 16 vCPUs (AMD EPYC, Intel Xeon).", "optB88-vdW single point on a slab in our DFT code, with a search for lower electronic states, 2 runs (90 to 99 atoms): 32 to 53 s each on 16 vCPUs (AMD EPYC).", "RPBE single point on a slab in our DFT code, with a search for lower electronic states, 2 runs (90 to 99 atoms): 42 to 109 s each on 16 vCPUs (AMD EPYC, Intel Xeon).", "searches for saddles and their ends with a learned potential, and not DFT (99 atoms): 10 s on one shared H100.", "rev-vdW-DF2 force constants of an adsorbate by finite differences in our DFT code, 2 runs (99 atoms): 435 to 466 s each on 16 vCPUs (AMD EPYC, Intel Xeon)."]}